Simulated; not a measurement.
{"step": "NH3* + O* → NH2* + OH*", "face": "CoSi(100)", "about": "Part of a network of reactions for the thermal atomic layer deposition of CoSi on itself. The slab was cut from the crystal at rev-vdW-DF2's lattice (a = 4.419 Å), and is 7.5 Å thick, with its lowest 50% of atoms held and Co and Si outermost. In rev-vdW-DF2 it had the lowest surface energy, by only 1 to 3%, of 29 endings of 6 low-index faces that aren't polar, each in its smallest cell, at chemical potentials midway between those of the film's equilibria with its two neighbouring solids. In rev-vdW-DF2's tests of this slab with Cl, CO and an adatom, a finer k-mesh than the energies' moved an energy of adsorption by up to 0.008 eV (0.5%), a wider cell (where the site was the same) by 0.005 eV (0.3%), and more held layers by 0.01 eV (0.7%), where the percentages are of those energies' mean size. The clean slab has no moment in rev-vdW-DF2, but r²SCAN+rVV10 has a magnetic state that is 20 meV an atom lower, which isn't used.", "method": "Plane-wave PAW DFT in our DFT code. rev-vdW-DF2 made the structures and vibrations, from starts that learned potentials proposed, and r²SCAN+rVV10, optB88-vdW and RPBE are single points on those structures. optB88-vdW is close kin to rev-vdW-DF2, so their agreement shows little, and RPBE has no dispersion, so it binds large fragments too weakly. A star marks what is adsorbed. Each fragment is alone in its cell on a clean face, where a film that grows is crowded and rough. Energies are electronic, with no zero-point energy unless they say so. The slab is Co48Si48, with its lowest 48 atoms held, in a cell of 1.17 nm² by 22.5 Å, with a dipole correction. Its k-mesh is 2×2 shifted for structures and 3×3 for energies, which are extrapolated from a Gaussian smearing of 0.2 eV. Each energy had a search for lower electronic states. rev-vdW-DF2's also tested for a magnet, and the other methods have spin only where it found one. Wavenumbers are with the slab held still, so by the reduced mass the stretch of a bond to one of its atoms is too low, by up to about half where that atom is much the lighter. Reactants and products are each at their lowest found, and apart, from runs that aren't among those timed here. Atoms count as bonded within 1.22 times the sum of their covalent radii plus 0.1 Å, and hollows of different stacking aren't told apart.", "search": "The learned potential PET-MAD began 18 scans and 40 guesses with the bonds half made, and refined the lowest, which it also tried at 24 other places. Another learned potential climbed from 32 copies of the lowest tops. DFT tried 3 of the lowest paths, and a lower one may exist. Moves between sites and conformers are taken to be faster than the step. One calculator jumped between all these structures, which is the likely cause of any warning on its trajectory's energy.", "known_errors": ["Against 15 barriers of small molecules on Ru, Rh, Ir and NiAl, derived from measurements (three are those of functionals that match molecular beams, one of them RPBE), the mean absolute error was 0.41 eV (46% of the mean size) in rev-vdW-DF2, 0.50 (55%) in r²SCAN+rVV10, 0.35 (39%) in optB88-vdW and 0.16 (18%) in RPBE. On average rev-vdW-DF2 put the 7 from the gas 0.56 eV (77%) too low, the 5 splittings on the surface 0.29 eV (31%) too low and the 3 recombinations 0.28 eV (22%) too high. In rev-vdW-DF2, 29 differences between them of over 0.2 eV (0.87 on average) were 58% off, and 86% had the right sign. So rev-vdW-DF2 missed our pass mark (0.2 eV and 25%, with differences under 50% off and 85% right in sign). RPBE met it. Trends between faces are barely tested. No measured case had a halogen, a precursor or a large ligand, or was on Mo or a silicide.", "A random 162 steps were searched again on PET-MAD alone, about three times as hard and from another seed. In rev-vdW-DF2 its top was over 0.1 eV lower (about 14% of a typical barrier) in 24, and that much higher in 11. Only 10 of the lower ones were converged saddles that lead to the products, and those were at most 0.5 eV lower.", "As a test of the program alone, VASP made r²SCAN+rVV10 single points on the same structures for 1099 steps of smaller fragments without spin. Its barriers differed from our DFT code's by a mean 0.004 eV (0.6% of their mean size), and by at most 0.03."], "outcome": "The top is a saddle that was converged on DFT's forces, with a negative curvature along its mode. DFT relaxations from its two sides gave the structures before and after it. Those could stop at 0.05 eV/Å, so either may be a shelf and no true minimum.", "top_above_the_reactants_eV": {"rev-vdW-DF2": 0.81, "r²SCAN+rVV10": 0.86, "optB88-vdW": 0.84, "RPBE": 0.66, "range": "0.20 eV, 25% of their mean size (0.05 eV without RPBE)"}, "reaction_energy_eV": {"rev-vdW-DF2": -0.12, "r²SCAN+rVV10": -0.19, "optB88-vdW": -0.07, "RPBE": -0.26, "range": "0.19 eV, 119% of their mean size (0.12 eV without RPBE)", "signs": "agree"}, "rates": {"about": "By transition-state theory, at kT/h over the highest in free energy of the top and the two sides, with no tunnelling, diffusion or count of equivalent paths. Where two fragments meet, a constant is per site, and is to be multiplied by both coverages. The adsorbate's atoms vibrate harmonically on a rigid slab, with imaginary modes and those under 50 cm⁻¹ raised to that, which understates the entropy of what is loosely bound.", "°C": [200, 300, 400], "forward": {"rev-vdW-DF2_zero_point_change_to_the_top_eV": -0.08, "rev-vdW-DF2_prefactor_over_the_top_at_300_°C_per_s": "4.8e+12", "log10_rate_constant_per_s": {"rev-vdW-DF2": [4.9, 6.3, 7.3], "r²SCAN+rVV10": [4.3, 5.8, 6.9], "optB88-vdW": [4.6, 6.0, 7.1], "RPBE": [6.5, 7.6, 8.4], "range": [2.2, 1.8, 1.5], "range_without_RPBE": [0.6, 0.5, 0.4]}}, "backward": {"rev-vdW-DF2_zero_point_change_to_the_top_eV": -0.06, "rev-vdW-DF2_prefactor_over_the_top_at_300_°C_per_s": "1.4e+13", "log10_rate_constant_per_s": {"rev-vdW-DF2": [3.7, 5.4, 6.6], "r²SCAN+rVV10": [2.4, 4.3, 5.7], "optB88-vdW": [3.9, 5.6, 6.8], "RPBE": [3.9, 5.6, 6.8], "range": [1.5, 1.3, 1.1], "range_without_RPBE": [1.5, 1.3, 1.1]}}}, "in_rev-vdW-DF2": {"apart": {"NH3*": "N to 1 Co", "O*": "O to 1 Co and 2 Si", "NH2*": "N to 1 Co and 1 Si", "OH*": "O to 1 Co and 1 Si"}, "along_the_path": {"before": {"eV_against_the_top_on_the_structures_mesh": -0.94, "parting_N1–H4_Å": 1.04, "forming_H4–O5_Å": 2.06, "bonded": "N to 1 Co; O to 1 Co and 1 Si"}, "top": {"eV_against_the_top_on_the_structures_mesh": 0.0, "parting_N1–H4_Å": 3.02, "forming_H4–O5_Å": 0.98, "bonded": "N to 1 Co; O to 1 Co and 1 Si"}, "after": {"eV_against_the_top_on_the_structures_mesh": -0.87, "parting_N1–H4_Å": 4.04, "forming_H4–O5_Å": 0.98, "bonded": "N to 1 Co and 1 Si; O to 1 Co and 1 Si"}}, "at_the_top": {"bonds_to_the_slab_Å": {"N1–Co(s)": [1.84], "O5–Si(s)": [1.74], "O5–Co(s)": [2.19]}, "own_bonds_Å": {"N1–H2": 1.02, "N1–H3": 1.02, "H4–O5": 0.98}, "bader_charge_e": -1.11, "bader_charges_e": {"N1": -1.04, "H2": 0.35, "H3": 0.35, "H4": 0.57, "O5": -1.34}, "work_function_eV": {"clean": 4.79, "with_it": 4.55}, "d_band_centre_of_the_bonded_atoms_when_clean_eV": -1.05, "moment_of_the_cell_μB": 0.28, "largest_move_of_a_slab_atom_Å": 0.17, "wavenumbers_cm-1": "124i 124 167 183 357 466 531 542 648 717 839 1493 3361 3462 3548", "structure_Å": "N1 0.00 0.00 1.87; H2 -0.26 -0.69 2.58; H3 -0.31 0.93 2.17; H4 2.91 0.78 1.82; O5 3.73 1.21 1.50; Co(s) 0.26 -0.44 0.10; Si(s) 4.42 0.51 0.06; Co(s) 3.28 2.74 0.00"}}, "doubts": ["Some of these results are doubtful; see the notes after them."], "notes_on_the_results": {"doubts": ["NH2* has a moment, but r²SCAN+rVV10 would make the whole slab a magnet. So that method ran without spin, and its energy includes rev-vdW-DF2's change with spin, of -0.00 eV.", "OH* has a moment, but r²SCAN+rVV10 would make the whole slab a magnet. So that method ran without spin, and its energy includes rev-vdW-DF2's change with spin, of -0.00 eV.", "The top has a moment, but r²SCAN+rVV10 would make the whole slab a magnet. So that method ran without spin, and its energy includes rev-vdW-DF2's change with spin, of -0.00 eV.", "The minimum just before the top, with the reactants side by side, lies 0.12 eV below them apart, so the barrier from there is that much higher."]}, "run_times": ["a search for a fragment's poses with the learned potential PET-MAD (100 atoms): 189 s on 16 vCPUs (AMD EPYC).", "a search for a step's saddles with the learned potential PET-MAD (101 atoms): 1,751 s on 16 vCPUs (AMD EPYC).", "rev-vdW-DF2 search for a saddle and its ends in our DFT code, with the learned potential PET-MAD choosing the steps (101 atoms): 980 s on 16 vCPUs (AMD EPYC).", "rev-vdW-DF2 relaxation of a slab in our DFT code (96 atoms): 26 s on 16 vCPUs (AMD EPYC).", "rev-vdW-DF2 single point on a slab in our DFT code, with a search for lower electronic states, 4 runs (96 to 101 atoms): 20 to 738 s each on 16 vCPUs (AMD EPYC).", "r²SCAN+rVV10 single point on a slab in our DFT code, with a search for lower electronic states, 2 runs (96 to 101 atoms): 140 to 173 s each on 16 vCPUs (AMD EPYC).", "optB88-vdW single point on a slab in our DFT code, with a search for lower electronic states (96 atoms): 38 s on 16 vCPUs (AMD EPYC).", "RPBE single point on a slab in our DFT code, with a search for lower electronic states (96 atoms): 33 s on 16 vCPUs (AMD EPYC).", "searches for saddles and their ends with a learned potential, and not DFT (101 atoms): 17 s on one shared H100.", "optB88-vdW single point on a slab in our DFT code, with a search for lower electronic states (101 atoms): 353 s on 32 vCPUs (AMD EPYC).", "RPBE single point on a slab in our DFT code, with a search for lower electronic states (101 atoms): 718 s on 32 vCPUs (AMD EPYC).", "rev-vdW-DF2 force constants of an adsorbate by finite differences in our DFT code (101 atoms): 602 s on 16 vCPUs (AMD EPYC)."]}